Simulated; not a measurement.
{"formula": "PbRhPuO6", "space_group": "P-31c", "property": "orbital make-up of the electronic states", "method": {"name": "r²SCAN+U (U = 1 eV on Pu), with Löwdin's projections of the states", "program": "dft", "known_error": "We haven't tested it with a U on an f shell, and without a U another choice of orbitals often changes a share by 10 to 60% of itself, and typically moves a centre by 0.1 eV, or by 0.3 for an early metal's d and 0.7 for a metal's p."}, "notes": ["The DFT code projects the states on free atoms' orbitals, made orthogonal by Löwdin's method, and our own script averages over energy, so counts and shares are approximate.", "A shell's centre is the mean energy of the middle 80% of its filled states, over all its element's atoms, and its marks are the means around their 10% and 90% points. Its count includes its share of the bonds, so a formally empty shell has one too.", "What a shell has below the lowest energy that is counted, as in the 2s bands of N, O and F, is left out, so its count can be short.", "Energies are from the valence-band top, and states are counted down to −12 eV, or −17 for Pb 6s. A shell may have gaps between its marks, so its centre is a mean and needn't be a level. Weight in a distant band can pull a mark far out, and the centre too.", "The U lowers the filled states of the shell that it acts on and raises the empty ones, so these figures depend on its size.", "In reality the 5f states of Pu are much changed by spin–orbit coupling and by correlation, which are left out, so their figures are only a rough guide.", "The shares of the highest filled and the lowest empty state are means over any states that are degenerate with them. Those within 0.3 eV can differ, since a flatter band nearby can outweigh that state.", "The rest of the states lies in shells that aren't named, such as most elements' outer s, or in no orbital, as between the atoms. Most metals' empty p shells aren't projected on, so their neighbours' counts and shares take in part of that weight.", "The d shell of Pu is wide enough to take in part of the neighbours' states, so its weight in the filled states can be too high.", "These states are calculated without spin–orbit coupling, which would split Pb 6p.", "The remaining notes are on the crystal's structure and ground state.", "r²SCAN+U can choose the wrong magnetic order, or give one to a crystal that really has none."], "caution": "The crystal's structure or ground state is in some doubt; see the notes after the results.", "structure": {"cell": {"a": 5.238, "c": 11.115}, "sites": [["Pb", "2b", 0, 0, 0], ["Rh", "2c", "1/3", "2/3", 0.25], ["Pu", "2d", "2/3", "1/3", 0.25], ["O", "12i", 0.0029, 0.3603, 0.1483]], "relaxed_in": "r²SCAN+U (U = 1 eV on Pu)", "starting_structure": "a calculated one from the Alexandria database"}, "values": {"filled_shells": {"Pb 6s": {"electrons_per_atom": 1.8, "centre_eV": -5.68, "lower_mark_eV": -7.7, "upper_mark_eV": -1.1}, "Pb 6p": {"electrons_per_atom": 0.8, "centre_eV": -4.01, "lower_mark_eV": -5.8, "upper_mark_eV": -0.8}, "Rh 4d": {"electrons_per_atom": 7.1, "centre_eV": -2.74, "lower_mark_eV": -5.6, "upper_mark_eV": -0.2}, "Pu 6d": {"electrons_per_atom": 1.6, "centre_eV": -4.64, "lower_mark_eV": -6.4, "upper_mark_eV": -2.2}, "Pu 5f": {"electrons_per_atom": 4.7, "centre_eV": -2.6, "lower_mark_eV": -4.5, "upper_mark_eV": -0.6}, "O 2p": {"electrons_per_atom": 4.6, "centre_eV": -3.54, "lower_mark_eV": -5.6, "upper_mark_eV": -1.3}}, "shares_within_0.3_eV_of_the_valence_band_top_percent": {"Rh 4d": 45, "O 2p": 37, "Pu 5f": 11, "Pb 6s": 3, "Pb 6p": 1, "Pu 6d": 1, "the rest": 2}, "shares_within_0.3_eV_of_the_conduction_band_bottom_percent": {"Pu 5f": 73, "O 2p": 19, "Rh 4d": 5, "Pb 6p": 1, "the rest": 2}, "shares_of_the_highest_filled_state_percent": {"Rh 4d": 51, "O 2p": 35, "Pb 6s": 7, "Pu 6d": 2, "Pu 5f": 2, "the rest": 4}, "shares_of_the_lowest_empty_state_percent": {"Pu 5f": 77, "O 2p": 15, "Rh 4d": 4, "the rest": 3}}, "ground_state": {"method": "r²SCAN+U", "program": "dft", "energy_above_hull_meV_per_atom": 211, "magnetic_order": "antiferromagnetic"}, "notes_on_the_results": {"notes": ["The remaining notes are on the crystal's structure and ground state.", "The ground state's moments on plutonium are the spins alone, without the orbital moments that spin–orbit coupling brings. The real moments on plutonium, and their order, may be quite different, or they may vanish.", "The electrons with a U may settle in several states, and this is the lowest that a search found in this cell."]}, "run_times": {"this_property": ["r²SCAN+U single point with density of states (18 atoms, 147 k-points, 720-point k-mesh for the density of states, spin-polarised): 1.9 min on 16 vCPUs (Intel Xeon)."]}}